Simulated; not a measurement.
{"formula": "Au2GaBi", "space_group": "C2/m", "property": "electric field gradients and quadrupole couplings", "method": {"name": "r²SCAN", "program": "dft", "known_error": "These runs use's own PAW data, which differ from the ground state's."}, "notes": ["Spin–orbit coupling is left out, which can move the gradients at and beside Au and Bi. In our tests it moved some heavy elements' by next to nothing, and Bi's in Bi₂Se₃ by over half."], "caution": "Some of these results are doubtful; see the notes after them.", "structure": {"cell": {"a": 7.595, "b": 3.73, "c": 6.389, "beta": 106.42}, "sites": [["Au", "4i", 0.2631, 0, 0.8038], ["Ga", "2a", 0, 0, 0], ["Bi", "2d", 0, 0.5, 0.5]], "relaxed_in": "r²SCAN", "starting_structure": "a calculated one from the Alexandria database"}, "values": {"sites": {"Au": {"Vzz_1e21_V_per_m2": 5.97, "asymmetry": 0.24, "isotope": "197Au", "quadrupole_coupling_size_MHz": 78.9, "highest_NQR_line_MHz": 39.8}, "Ga": {"Vzz_1e21_V_per_m2": 6.62, "asymmetry": 0.87, "isotope": "69Ga", "quadrupole_coupling_size_MHz": 27.4, "highest_NQR_line_MHz": 15.3}, "Bi": {"Vzz_1e21_V_per_m2": 9.6, "asymmetry": 0.6, "Vzz_axis": "along b", "isotope": "209Bi", "quadrupole_coupling_size_MHz": 98.0, "highest_NQR_line_MHz": 15.8}}}, "ground_state": {"method": "r²SCAN", "program": "dft", "energy_above_hull_meV_per_atom": 62, "magnetic_order": "none"}, "notes_on_the_results": {"notes": ["The gradients are for atoms at rest. Vzz is the tensor's principal value of largest size. A coupling is the size of eQVzz/h, for the isotope's tabulated quadrupole moment Q (Stone, IAEA, INDC(NDS)-0833, 2021, and for Bi arXiv:2503.19488).", "By Löwdin's projections in the DFT code, Bi's p orbital along the axis of Vzz holds 1.00 electrons, and the two across it 1.06 each on average. These counts move charge from anions to cations, so they compare only between sites with like neighbours, and to about 0.03 electron. In our tests an imbalance of under 0.2 electron followed the gradient poorly.", "The gradient at Au is less sure than the known error says. Those of linear gold(I) were 11 to 38% too small, and those of square-planar gold(III) up to 1.9 mm/s off, most of all where the measured one is near zero.", "At Au and Ga, a coarser mesh of k-points may change the gradient by up to a quarter, or by 0.04 × 10²¹ V/m² where it is small.", "Where the asymmetry is near 1, Vzz's sign and axis say little."]}, "run_times": {"this_property": ["r²SCAN single point with electric field gradients (4 atoms, 12,960 k-points): 2.5 min on 16 vCPUs (Intel Xeon).", "r²SCAN single point with electric field gradients on a coarser k-mesh as a check (4 atoms, 4,608 k-points): 2.3 min on 4 vCPUs (Intel Xeon).", "r²SCAN single point (4 atoms, 2,592 k-points): 7 s on 16 vCPUs (AMD EPYC).", "Together these used 51 vCPU-minutes."]}}